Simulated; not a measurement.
{"material": "amorphous In₀.₆Nb₀.₄O₁.₉ on 4H-SiC", "family": "amorphous insulators on GaN and silicon carbide", "design": {"channel": "4H-SiC", "host": "In", "guest": "Nb", "share": 0.4, "nitrogen": 0}, "what": "one periodic stack of amorphous In₀.₆Nb₀.₄O₁.₉ and 4H-SiC(0001), with two interfaces", "formula": "In20Nb14C120H24O77Si120", "method": "Quenched from the melt with the learned potential PET-MAD, and partly relaxed in r²SCAN with the channel's inner planes held. The barriers use this stack's line-up, HSE06 edges for the channel, and dielectric-dependent PBE0 edges for the vibrating glass. The channel is two mirrored halves, whose backs are capped with hydrogen and face each other across a gap.", "check_against_measurements": {"summary": "Barriers for holes were compared with 18 photoemission values from three groups, mostly of simple oxides on GaN. A change of insulator within one group's values was 0.63 eV off, against 1.03 eV for predicting no change, but among the metal oxides alone it was hardly better than predicting no change. Barriers for electrons failed the same check (1.6 eV off, no better than no change), and oxynitrides, the interface's own dipole and the other properties are unchecked.", "properties": {"barrier for holes": {"bar": "missed, with an error in a change of 0.63 eV, where 0.5 was allowed and predicting no change gives 1.03", "least_change_taken_as_resolved": "0.65 eV"}}, "failed": {"barrier for electrons": "an error in a change of 1.63 eV, against a bar of 0.50 and 1.60 for predicting no change"}}, "known_limit": "Against 12 measured cases on GaN and SiC, ten of this method's conduction edges were within about 0.8 eV, as often high as low. MgO's was about 3 eV too low, and that of an oxide of Al and Ti 1.5 eV too high. So a change in the barrier for electrons between insulators was no better than predicting none.", "caveats": ["By our own rule, a cell is partly crystallised if its cations' strongest Bragg peak is over half a perfect crystal's. Glassy ones have 0.15 to 0.4 of it, and some lie between.", "The hybrid's gaps of these glasses can miss those of real films by about 2 eV either way. Silica's is 9.9 eV against a measured 8.9 (Afanas'ev and Stesmans, 2000), and MgO's barriers on GaN are 2.3 eV for holes and 0.1 for electrons, against a measured 1.2 and 2.8 (Supardan and colleagues, 2019)."], "quench_ps": 14.1, "partly_crystallised": false, "strongest_bragg_peak_of_the_cations": 0.285, "barriers_ev": {"electrons": -0.107, "holes": 1.298}, "r2scan_gap_at_one_k_point_ev": 0.002, "largest_force_left_ev_angstrom": 0.053, "structure_from_learned_potential": {"lattice_angstrom": [[9.228, 5.328, 0.0], [-9.228, 5.328, 0.0], [0.0, 0.0, 45.925]], "sites_fractional": [["Si", 0.9992, 0.5024, 0.5966], ["Si", 0.1674, 0.8321, 0.5961], ["Si", 0.0012, 0.0025, 0.5966], ["Si", 0.1696, 0.337, 0.5976], ["Si", 0.3323, 0.6648, 0.5972], ["Si", 0.3352, 0.1707, 0.5971], ["Si", 0.4997, 0.5022, 0.5979], ["Si", 0.6707, 0.8365, 0.5971], ["Si", 0.4982, 0.9995, 0.5968], ["Si", 0.6659, 0.336, 0.5967], ["Si", 0.8341, 0.6691, 0.5962], ["Si", 0.8324, 0.1685, 0.5985], ["C", 0.1675, 0.6669, 0.5826], ["C", 0.3327, 0.001, 0.583], ["C", 0.1671, 0.169, 0.5833], ["C", 0.3346, 0.5016, 0.5828], ["C", 0.5007, 0.8331, 0.5838], ["C", 0.5002, 0.3366, 0.583], ["C", 0.667, 0.6682, 0.5832], ["C", 0.8352, 0.0034, 0.5832], ["C", 0.6657, 0.1675, 0.5834], ["C", 0.8331, 0.5021, 0.5826], ["C", 0.0015, 0.8353, 0.5827], ["C", 0.0004, 0.3349, 0.5841], ["Si", 0.1669, 0.6665, 0.5419], ["Si", 0.3332, 0.0003, 0.5421], ["Si", 0.1666, 0.1672, 0.5423], ["Si", 0.3336, 0.5002, 0.5422], ["Si", 0.5001, 0.8331, 0.5424], ["Si", 0.4999, 0.334, 0.5422], ["Si", 0.6664, 0.6666, 0.5422], ["Si", 0.8337, 0.0008, 0.5423], ["Si", 0.6665, 0.1667, 0.5424], ["Si", 0.8331, 0.5003, 0.5419], ["Si", 0.0003, 0.8337, 0.5419], ["Si", 1.0, 0.3334, 0.5427], ["C", 0.1667, 0.5, 0.5283], ["C", 0.3333, 0.8333, 0.5283], ["C", 0.1667, 1.0, 0.5283], ["C", 0.3333, 0.3333, 0.5283], ["C", 0.5, 0.6667, 0.5283], ["C", 0.5, 0.1667, 0.5283], ["C", 0.6667, 0.5, 0.5283], ["C", 0.8333, 0.8333, 0.5283], ["C", 0.6667, 1.0, 0.5283], ["C", 0.8333, 0.3333, 0.5283], ["C", 0.0, 0.6667, 0.5283], ["C", 0.0, 0.1667, 0.5283], ["Si", 0.1667, 0.5, 0.4871], ["Si", 0.3333, 0.8333, 0.4871], ["Si", 0.1667, 1.0, 0.4871], ["Si", 0.3333, 0.3333, 0.4871], ["Si", 0.5, 0.6667, 0.4871], ["Si", 0.5, 0.1667, 0.4871], ["Si", 0.6667, 0.5, 0.4871], ["Si", 0.8333, 0.8333, 0.4871], ["Si", 0.6667, 1.0, 0.4871], ["Si", 0.8333, 0.3333, 0.4871], ["Si", 0.0, 0.6667, 0.4871], ["Si", 0.0, 0.1667, 0.4871], ["C", 0.1667, 0.6667, 0.4733], ["C", 0.3333, 0.0, 0.4733], ["C", 0.1667, 0.1667, 0.4733], ["C", 0.3333, 0.5, 0.4733], ["C", 0.5, 0.8333, 0.4733], ["C", 0.5, 0.3333, 0.4733], ["C", 0.6667, 0.6667, 0.4733], ["C", 0.8333, 0.0, 0.4733], ["C", 0.6667, 0.1667, 0.4733], ["C", 0.8333, 0.5, 0.4733], ["C", 0.0, 0.8333, 0.4733], ["C", 0.0, 0.3333, 0.4733], ["Si", 0.1667, 0.6667, 0.4322], ["Si", 0.3333, 0.0, 0.4322], ["Si", 0.1667, 0.1667, 0.4322], ["Si", 0.3333, 0.5, 0.4322], ["Si", 0.5, 0.8333, 0.4322], ["Si", 0.5, 0.3333, 0.4322], ["Si", 0.6667, 0.6667, 0.4322], ["Si", 0.8333, 0.0, 0.4322], ["Si", 0.6667, 0.1667, 0.4322], ["Si", 0.8333, 0.5, 0.4322], ["Si", 0.0, 0.8333, 0.4322], ["Si", 0.0, 0.3333, 0.4322], ["C", 1.0, 0.5, 0.4186], ["C", 0.1667, 0.8333, 0.4186], ["C", 0.0, 0.0, 0.4186], ["C", 0.1667, 0.3333, 0.4186], ["C", 0.3333, 0.6667, 0.4186], ["C", 0.3333, 0.1667, 0.4186], ["C", 0.5, 0.5, 0.4186], ["C", 0.6667, 0.8333, 0.4186], ["C", 0.5, 1.0, 0.4186], ["C", 0.6667, 0.3333, 0.4186], ["C", 0.8333, 0.6667, 0.4186], ["C", 0.8333, 0.1667, 0.4186], ["Si", 1.0, 0.5, 0.3774], ["Si", 0.1667, 0.8333, 0.3774], ["Si", 0.0, 0.0, 0.3774], ["Si", 0.1667, 0.3333, 0.3774], ["Si", 0.3333, 0.6667, 0.3774], ["Si", 0.3333, 0.1667, 0.3774], ["Si", 0.5, 0.5, 0.3774], ["Si", 0.6667, 0.8333, 0.3774], ["Si", 0.5, 1.0, 0.3774], ["Si", 0.6667, 0.3333, 0.3774], ["Si", 0.8333, 0.6667, 0.3774], ["Si", 0.8333, 0.1667, 0.3774], ["C", 0.1667, 0.6667, 0.3637], ["C", 0.3333, 0.0, 0.3637], ["C", 0.1667, 0.1667, 0.3637], ["C", 0.3333, 0.5, 0.3637], ["C", 0.5, 0.8333, 0.3637], ["C", 0.5, 0.3333, 0.3637], ["C", 0.6667, 0.6667, 0.3637], ["C", 0.8333, 0.0, 0.3637], ["C", 0.6667, 0.1667, 0.3637], ["C", 0.8333, 0.5, 0.3637], ["C", 0.0, 0.8333, 0.3637], ["C", 0.0, 0.3333, 0.3637], ["H", 0.1667, 0.6667, 0.3404], ["H", 0.3333, 0.0, 0.3404], ["H", 0.1667, 0.1667, 0.3404], ["H", 0.3333, 0.5, 0.3404], ["H", 0.5, 0.8333, 0.3404], ["H", 0.5, 0.3333, 0.3404], ["H", 0.6667, 0.6667, 0.3404], ["H", 0.8333, 0.0, 0.3404], ["H", 0.6667, 0.1667, 0.3404], ["H", 0.8333, 0.5, 0.3404], ["H", 0.0, 0.8333, 0.3404], ["H", 0.0, 0.3333, 0.3404], ["Si", 0.9969, 0.5029, 0.9982], ["Si", 0.1645, 0.8347, 0.9994], ["Si", 0.9966, 0.0039, 0.0005], ["Si", 0.1657, 0.3316, 0.9991], ["Si", 0.3299, 0.6655, 0.9985], ["Si", 0.3334, 0.1669, 0.0005], ["Si", 0.5012, 0.5034, 0.0001], ["Si", 0.6655, 0.8327, 0.0012], ["Si", 0.5005, 0.9992, 0.0007], ["Si", 0.6684, 0.3356, 0.9999], ["Si", 0.8299, 0.6701, 0.9987], ["Si", 0.8329, 0.1685, 0.9997], ["C", 0.1642, 0.6674, 0.013], ["C", 0.3329, 0.9999, 0.0136], ["C", 0.1665, 0.1672, 0.0142], ["C", 0.3319, 0.4994, 0.0131], ["C", 0.4976, 0.8314, 0.0139], ["C", 0.5003, 0.3353, 0.0135], ["C", 0.6654, 0.6672, 0.0145], ["C", 0.8304, 0.0017, 0.0145], ["C", 0.6666, 0.1678, 0.014], ["C", 0.8331, 0.504, 0.0133], ["C", 0.9982, 0.8357, 0.0132], ["C", 0.0002, 0.3362, 0.0126], ["Si", 0.166, 0.6665, 0.0541], ["Si", 0.3331, 0.9997, 0.0546], ["Si", 0.1667, 0.1669, 0.0548], ["Si", 0.3329, 0.4998, 0.0542], ["Si", 0.4993, 0.8326, 0.0547], ["Si", 0.5002, 0.3339, 0.0545], ["Si", 0.6666, 0.6665, 0.055], ["Si", 0.8327, 0.0004, 0.055], ["Si", 0.6669, 0.167, 0.0547], ["Si", 0.8337, 0.5011, 0.0543], ["Si", 0.9996, 0.8334, 0.0543], ["Si", 0.0002, 0.3342, 0.0541], ["C", 0.1667, 0.5, 0.0684], ["C", 0.3333, 0.8333, 0.0684], ["C", 0.1667, 1.0, 0.0684], ["C", 0.3333, 0.3333, 0.0684], ["C", 0.5, 0.6667, 0.0684], ["C", 0.5, 0.1667, 0.0684], ["C", 0.6667, 0.5, 0.0684], ["C", 0.8333, 0.8333, 0.0684], ["C", 0.6667, 1.0, 0.0684], ["C", 0.8333, 0.3333, 0.0684], ["C", 0.0, 0.6667, 0.0684], ["C", 0.0, 0.1667, 0.0684], ["Si", 0.1667, 0.5, 0.1096], ["Si", 0.3333, 0.8333, 0.1096], ["Si", 0.1667, 1.0, 0.1096], ["Si", 0.3333, 0.3333, 0.1096], ["Si", 0.5, 0.6667, 0.1096], ["Si", 0.5, 0.1667, 0.1096], ["Si", 0.6667, 0.5, 0.1096], ["Si", 0.8333, 0.8333, 0.1096], ["Si", 0.6667, 1.0, 0.1096], ["Si", 0.8333, 0.3333, 0.1096], ["Si", 0.0, 0.6667, 0.1096], ["Si", 0.0, 0.1667, 0.1096], ["C", 0.1667, 0.6667, 0.1234], ["C", 0.3333, 0.0, 0.1234], ["C", 0.1667, 0.1667, 0.1234], ["C", 0.3333, 0.5, 0.1234], ["C", 0.5, 0.8333, 0.1234], ["C", 0.5, 0.3333, 0.1234], ["C", 0.6667, 0.6667, 0.1234], ["C", 0.8333, 0.0, 0.1234], ["C", 0.6667, 0.1667, 0.1234], ["C", 0.8333, 0.5, 0.1234], ["C", 0.0, 0.8333, 0.1234], ["C", 0.0, 0.3333, 0.1234], ["Si", 0.1667, 0.6667, 0.1645], ["Si", 0.3333, 0.0, 0.1645], ["Si", 0.1667, 0.1667, 0.1645], ["Si", 0.3333, 0.5, 0.1645], ["Si", 0.5, 0.8333, 0.1645], ["Si", 0.5, 0.3333, 0.1645], ["Si", 0.6667, 0.6667, 0.1645], ["Si", 0.8333, 0.0, 0.1645], ["Si", 0.6667, 0.1667, 0.1645], ["Si", 0.8333, 0.5, 0.1645], ["Si", 0.0, 0.8333, 0.1645], ["Si", 0.0, 0.3333, 0.1645], ["C", 1.0, 0.5, 0.1781], ["C", 0.1667, 0.8333, 0.1781], ["C", 0.0, 0.0, 0.1781], ["C", 0.1667, 0.3333, 0.1781], ["C", 0.3333, 0.6667, 0.1781], ["C", 0.3333, 0.1667, 0.1781], ["C", 0.5, 0.5, 0.1781], ["C", 0.6667, 0.8333, 0.1781], ["C", 0.5, 1.0, 0.1781], ["C", 0.6667, 0.3333, 0.1781], ["C", 0.8333, 0.6667, 0.1781], ["C", 0.8333, 0.1667, 0.1781], ["Si", 1.0, 0.5, 0.2193], ["Si", 0.1667, 0.8333, 0.2193], ["Si", 0.0, 0.0, 0.2193], ["Si", 0.1667, 0.3333, 0.2193], ["Si", 0.3333, 0.6667, 0.2193], ["Si", 0.3333, 0.1667, 0.2193], ["Si", 0.5, 0.5, 0.2193], ["Si", 0.6667, 0.8333, 0.2193], ["Si", 0.5, 1.0, 0.2193], ["Si", 0.6667, 0.3333, 0.2193], ["Si", 0.8333, 0.6667, 0.2193], ["Si", 0.8333, 0.1667, 0.2193], ["C", 0.1667, 0.6667, 0.233], ["C", 0.3333, 0.0, 0.233], ["C", 0.1667, 0.1667, 0.233], ["C", 0.3333, 0.5, 0.233], ["C", 0.5, 0.8333, 0.233], ["C", 0.5, 0.3333, 0.233], ["C", 0.6667, 0.6667, 0.233], ["C", 0.8333, 0.0, 0.233], ["C", 0.6667, 0.1667, 0.233], ["C", 0.8333, 0.5, 0.233], ["C", 0.0, 0.8333, 0.233], ["C", 0.0, 0.3333, 0.233], ["H", 0.1667, 0.6667, 0.2563], ["H", 0.3333, 0.0, 0.2563], ["H", 0.1667, 0.1667, 0.2563], ["H", 0.3333, 0.5, 0.2563], ["H", 0.5, 0.8333, 0.2563], ["H", 0.5, 0.3333, 0.2563], ["H", 0.6667, 0.6667, 0.2563], ["H", 0.8333, 0.0, 0.2563], ["H", 0.6667, 0.1667, 0.2563], ["H", 0.8333, 0.5, 0.2563], ["H", 0.0, 0.8333, 0.2563], ["H", 0.0, 0.3333, 0.2563], ["In", 0.5711, 0.3651, 0.8793], ["O", 0.8403, 0.6787, 0.6319], ["O", 0.4044, 0.6711, 0.6846], ["O", 0.1666, 0.824, 0.632], ["O", 0.0307, 0.7152, 0.9102], ["In", 0.5986, 0.4376, 0.6664], ["In", 0.2019, 0.2215, 0.8284], ["O", 0.7051, 0.8599, 0.7422], ["O", 0.4658, 0.8151, 0.7889], ["O", 0.6254, 0.6341, 0.8064], ["O", 0.5304, 0.0029, 0.8692], ["O", 0.9595, 0.8319, 0.8562], ["Nb", 0.0268, 0.1722, 0.9288], ["O", 0.9631, 0.5725, 0.8534], ["O", 0.0797, 0.8018, 0.7923], ["O", 0.8979, 0.3858, 0.7938], ["Nb", 0.0821, 0.5061, 0.7185], ["O", 0.9949, 0.8285, 0.6752], ["O", 0.1082, 0.0581, 0.9179], ["O", 0.4684, 0.5347, 0.743], ["O", 0.0175, 0.6376, 0.7371], ["O", 0.1665, 0.3947, 0.8387], ["O", 0.6649, 0.3381, 0.6319], ["O", 0.322, 0.6588, 0.9636], ["O", 0.563, 0.7948, 0.9145], ["In", 0.1872, 0.0101, 0.6561], ["O", 0.8252, 0.5207, 0.6808], ["O", 0.9619, 0.3342, 0.9183], ["O", 0.8361, 0.1699, 0.9641], ["O", 0.1417, 0.4198, 0.6876], ["O", 0.8497, 0.9785, 0.6901], ["In", 0.1769, 0.6706, 0.9355], ["Nb", 0.8107, 0.2399, 0.7667], ["In", 0.3564, 0.8254, 0.6643], ["O", 0.6853, 0.6826, 0.6806], ["In", 0.563, 0.7053, 0.7711], ["O", 0.6958, 0.583, 0.8609], ["Nb", 0.3624, 0.8082, 0.8767], ["O", 0.427, 0.235, 0.9091], ["O", 0.9033, 0.3363, 0.7314], ["In", 0.9942, 0.4218, 0.8343], ["O", 0.4913, 0.9926, 0.6323], ["In", 0.1517, 0.9353, 0.8294], ["O", 0.2141, 0.547, 0.7445], ["O", 0.3395, 0.1687, 0.965], ["In", 0.424, 0.0786, 0.9338], ["O", 0.8194, 0.6848, 0.9636], ["O", 0.7335, 0.9601, 0.8394], ["In", 0.6005, 0.8077, 0.7033], ["In", 0.4652, 0.093, 0.714], ["In", 0.3524, 0.3389, 0.9366], ["O", 0.5051, 0.9951, 0.9654], ["In", 0.9961, 0.8542, 0.9379], ["O", 0.3996, 0.3703, 0.8523], ["Nb", 0.6827, 0.1023, 0.8432], ["O", 0.3537, 0.3286, 0.7904], ["O", 0.1383, 0.2345, 0.7373], ["O", 0.8874, 0.1242, 0.7703], ["O", 0.6595, 0.1171, 0.8016], ["In", 0.6597, 0.7472, 0.8467], ["O", 0.3375, 0.1758, 0.6322], ["Nb", 0.3072, 0.4811, 0.664], ["O", 0.2393, 0.6178, 0.8953], ["Nb", 0.9005, 0.6649, 0.8773], ["O", 0.9869, 0.5069, 0.9624], ["Nb", 0.9815, 0.6419, 0.661], ["O", 0.8262, 0.167, 0.6335], ["O", 0.8461, 0.2469, 0.8585], ["O", 0.1653, 0.3146, 0.9637], ["O", 0.6147, 0.2931, 0.8398], ["O", 0.327, 0.9189, 0.7481], ["Nb", 0.331, 0.3354, 0.7485], ["O", 0.5937, 0.2576, 0.6864], ["O", 0.2393, 0.8249, 0.8524], ["O", 0.1599, 0.8353, 0.9638], ["O", 0.8538, 0.0484, 0.9123], ["O", 0.9857, 0.0122, 0.9655], ["O", 0.3658, 0.0235, 0.8061], ["O", 0.6538, 0.1687, 0.9197], ["O", 0.495, 0.5052, 0.6334], ["O", 0.4497, 0.7003, 0.8576], ["Nb", 0.1161, 0.8187, 0.7535], ["O", 0.0018, 0.9952, 0.6325], ["In", 0.5486, 0.418, 0.8173], ["O", 0.1881, 0.3514, 0.6327], ["O", 0.5082, 0.5133, 0.9642], ["Nb", 0.4703, 0.986, 0.7811], ["O", 0.6643, 0.8275, 0.9656], ["O", 0.3256, 0.6555, 0.6328], ["O", 0.4065, 0.2268, 0.7371], ["O", 0.5593, 0.9735, 0.6896], ["O", 0.1934, 0.3203, 0.9066], ["In", 0.9332, 0.0367, 0.7336], ["In", 0.6694, 0.9942, 0.9367], ["O", 0.0399, 0.9251, 0.7398], ["Nb", 0.6273, 0.6801, 0.9315], ["O", 0.2964, 0.9641, 0.6862], ["In", 0.3104, 0.4833, 0.8756], ["O", 0.6801, 0.3387, 0.9649], ["O", 0.6948, 0.8452, 0.6324], ["O", 0.7736, 0.4592, 0.9042], ["O", 0.795, 0.7454, 0.9099], ["O", 0.4964, 0.5211, 0.9081], ["O", 0.6086, 0.1283, 0.7505], ["In", 0.6629, 0.1591, 0.6577], ["O", 0.338, 0.8804, 0.9136], ["Nb", 0.8119, 0.3508, 0.9317], ["Nb", 0.8292, 0.8438, 0.6612], ["O", 0.9937, 0.5183, 0.6317], ["O", 0.3917, 0.3954, 0.6843], ["O", 0.1336, 0.659, 0.6852]]}, "structure_after_r2scan": {"lattice_angstrom": [[9.228, 5.328, 0.0], [-9.228, 5.328, 0.0], [0.0, 0.0, 45.925]], "sites_fractional": [["Si", 0.0001, 0.5016, 0.5966], ["Si", 0.1682, 0.8312, 0.5963], ["Si", 0.0021, 0.0013, 0.5968], ["Si", 0.1706, 0.3362, 0.5976], ["Si", 0.3333, 0.6636, 0.5973], ["Si", 0.3358, 0.1693, 0.5974], ["Si", 0.501, 0.5014, 0.598], ["Si", 0.6715, 0.8356, 0.5972], ["Si", 0.499, 0.9984, 0.597], ["Si", 0.6668, 0.3347, 0.5969], ["Si", 0.8352, 0.6682, 0.5963], ["Si", 0.8339, 0.168, 0.5984], ["C", 0.1678, 0.6654, 0.5826], ["C", 0.3328, 0.9994, 0.583], ["C", 0.167, 0.1673, 0.5833], ["C", 0.3348, 0.4999, 0.5827], ["C", 0.5009, 0.8315, 0.5838], ["C", 0.5, 0.3345, 0.583], ["C", 0.6673, 0.6667, 0.5833], ["C", 0.8352, 0.0019, 0.5832], ["C", 0.6656, 0.1658, 0.5833], ["C", 0.8327, 0.5002, 0.5826], ["C", 0.0016, 0.8337, 0.5827], ["C", 0.0006, 0.3336, 0.584], ["Si", 0.1673, 0.6668, 0.542], ["Si", 0.3336, 0.0004, 0.5422], ["Si", 0.1671, 0.1672, 0.5424], ["Si", 0.3342, 0.5004, 0.5422], ["Si", 0.5006, 0.8332, 0.5425], ["Si", 0.5003, 0.3341, 0.5423], ["Si", 0.6668, 0.6668, 0.5423], ["Si", 0.8342, 0.001, 0.5423], ["Si", 0.6669, 0.1668, 0.5424], ["Si", 0.8334, 0.5004, 0.542], ["Si", 0.0007, 0.8338, 0.542], ["Si", 0.0005, 0.3336, 0.5426], ["C", 0.1667, 0.5, 0.5283], ["C", 0.3333, 0.8333, 0.5283], ["C", 0.1667, 1.0, 0.5283], ["C", 0.3333, 0.3333, 0.5283], ["C", 0.5, 0.6667, 0.5283], ["C", 0.5, 0.1667, 0.5283], ["C", 0.6667, 0.5, 0.5283], ["C", 0.8333, 0.8333, 0.5283], ["C", 0.6667, 1.0, 0.5283], ["C", 0.8333, 0.3333, 0.5283], ["C", 0.0, 0.6667, 0.5283], ["C", 0.0, 0.1667, 0.5283], ["Si", 0.1667, 0.5, 0.4871], ["Si", 0.3333, 0.8333, 0.4871], ["Si", 0.1667, 1.0, 0.4871], ["Si", 0.3333, 0.3333, 0.4871], ["Si", 0.5, 0.6667, 0.4871], ["Si", 0.5, 0.1667, 0.4871], ["Si", 0.6667, 0.5, 0.4871], ["Si", 0.8333, 0.8333, 0.4871], ["Si", 0.6667, 1.0, 0.4871], ["Si", 0.8333, 0.3333, 0.4871], ["Si", 0.0, 0.6667, 0.4871], ["Si", 0.0, 0.1667, 0.4871], ["C", 0.1667, 0.6667, 0.4733], ["C", 0.3333, 0.0, 0.4733], ["C", 0.1667, 0.1667, 0.4733], ["C", 0.3333, 0.5, 0.4733], ["C", 0.5, 0.8333, 0.4733], ["C", 0.5, 0.3333, 0.4733], ["C", 0.6667, 0.6667, 0.4733], ["C", 0.8333, 0.0, 0.4733], ["C", 0.6667, 0.1667, 0.4733], ["C", 0.8333, 0.5, 0.4733], ["C", 0.0, 0.8333, 0.4733], ["C", 0.0, 0.3333, 0.4733], ["Si", 0.1667, 0.6667, 0.4322], ["Si", 0.3333, 0.0, 0.4322], ["Si", 0.1667, 0.1667, 0.4322], ["Si", 0.3333, 0.5, 0.4322], ["Si", 0.5, 0.8333, 0.4322], ["Si", 0.5, 0.3333, 0.4322], ["Si", 0.6667, 0.6667, 0.4322], ["Si", 0.8333, 0.0, 0.4322], ["Si", 0.6667, 0.1667, 0.4322], ["Si", 0.8333, 0.5, 0.4322], ["Si", 0.0, 0.8333, 0.4322], ["Si", 0.0, 0.3333, 0.4322], ["C", 1.0, 0.5, 0.4186], ["C", 0.1667, 0.8333, 0.4186], ["C", 0.0, 0.0, 0.4186], ["C", 0.1667, 0.3333, 0.4186], ["C", 0.3333, 0.6667, 0.4186], ["C", 0.3333, 0.1667, 0.4186], ["C", 0.5, 0.5, 0.4186], ["C", 0.6667, 0.8333, 0.4186], ["C", 0.5, 1.0, 0.4186], ["C", 0.6667, 0.3333, 0.4186], ["C", 0.8333, 0.6667, 0.4186], ["C", 0.8333, 0.1667, 0.4186], ["Si", 1.0, 0.5, 0.3774], ["Si", 0.1667, 0.8333, 0.3774], ["Si", 0.0, 0.0, 0.3774], ["Si", 0.1667, 0.3333, 0.3774], ["Si", 0.3333, 0.6667, 0.3774], ["Si", 0.3333, 0.1667, 0.3774], ["Si", 0.5, 0.5, 0.3774], ["Si", 0.6667, 0.8333, 0.3774], ["Si", 0.5, 1.0, 0.3774], ["Si", 0.6667, 0.3333, 0.3774], ["Si", 0.8333, 0.6667, 0.3774], ["Si", 0.8333, 0.1667, 0.3774], ["C", 0.1667, 0.6667, 0.3637], ["C", 0.3333, 0.0, 0.3637], ["C", 0.1667, 0.1667, 0.3637], ["C", 0.3333, 0.5, 0.3637], ["C", 0.5, 0.8333, 0.3637], ["C", 0.5, 0.3333, 0.3637], ["C", 0.6667, 0.6667, 0.3637], ["C", 0.8333, 0.0, 0.3637], ["C", 0.6667, 0.1667, 0.3637], ["C", 0.8333, 0.5, 0.3637], ["C", 0.0, 0.8333, 0.3637], ["C", 0.0, 0.3333, 0.3637], ["H", 0.1667, 0.6667, 0.3404], ["H", 0.3333, 0.0, 0.3404], ["H", 0.1667, 0.1667, 0.3404], ["H", 0.3333, 0.5, 0.3404], ["H", 0.5, 0.8333, 0.3404], ["H", 0.5, 0.3333, 0.3404], ["H", 0.6667, 0.6667, 0.3404], ["H", 0.8333, 0.0, 0.3404], ["H", 0.6667, 0.1667, 0.3404], ["H", 0.8333, 0.5, 0.3404], ["H", 0.0, 0.8333, 0.3404], ["H", 0.0, 0.3333, 0.3404], ["Si", 0.9976, 0.5014, 0.9981], ["Si", 0.1659, 0.8339, 0.999], ["Si", 0.9979, 0.003, 0.0002], ["Si", 0.1661, 0.3302, 0.9989], ["Si", 0.3308, 0.6646, 0.9985], ["Si", 0.3339, 0.1656, 0.0005], ["Si", 0.5014, 0.5021, 0.0], ["Si", 0.6659, 0.8313, 0.0008], ["Si", 0.501, 0.9981, 0.0007], ["Si", 0.6686, 0.3343, 0.9996], ["Si", 0.8301, 0.6687, 0.9986], ["Si", 0.8327, 0.167, 0.9995], ["C", 0.1639, 0.6657, 0.013], ["C", 0.3326, 0.9979, 0.0137], ["C", 0.1663, 0.1654, 0.0142], ["C", 0.3314, 0.4975, 0.0131], ["C", 0.4976, 0.8296, 0.0139], ["C", 0.5001, 0.3335, 0.0135], ["C", 0.6651, 0.6654, 0.0144], ["C", 0.8303, 0.9997, 0.0143], ["C", 0.6659, 0.166, 0.0141], ["C", 0.8326, 0.5021, 0.0133], ["C", 0.9983, 0.8337, 0.013], ["C", 0.9998, 0.3341, 0.0126], ["Si", 0.1664, 0.6667, 0.0541], ["Si", 0.3333, 0.9997, 0.0546], ["Si", 0.167, 0.1669, 0.0547], ["Si", 0.3332, 0.4999, 0.0542], ["Si", 0.4998, 0.8327, 0.0546], ["Si", 0.5006, 0.334, 0.0545], ["Si", 0.6669, 0.6666, 0.0549], ["Si", 0.8331, 0.0005, 0.0548], ["Si", 0.6672, 0.167, 0.0547], ["Si", 0.834, 0.5011, 0.0542], ["Si", 0.0001, 0.8335, 0.0542], ["Si", 0.0005, 0.3341, 0.054], ["C", 0.1667, 0.5, 0.0684], ["C", 0.3333, 0.8333, 0.0684], ["C", 0.1667, 1.0, 0.0684], ["C", 0.3333, 0.3333, 0.0684], ["C", 0.5, 0.6667, 0.0684], ["C", 0.5, 0.1667, 0.0684], ["C", 0.6667, 0.5, 0.0684], ["C", 0.8333, 0.8333, 0.0684], ["C", 0.6667, 1.0, 0.0684], ["C", 0.8333, 0.3333, 0.0684], ["C", 0.0, 0.6667, 0.0684], ["C", 0.0, 0.1667, 0.0684], ["Si", 0.1667, 0.5, 0.1096], ["Si", 0.3333, 0.8333, 0.1096], ["Si", 0.1667, 1.0, 0.1096], ["Si", 0.3333, 0.3333, 0.1096], ["Si", 0.5, 0.6667, 0.1096], ["Si", 0.5, 0.1667, 0.1096], ["Si", 0.6667, 0.5, 0.1096], ["Si", 0.8333, 0.8333, 0.1096], ["Si", 0.6667, 1.0, 0.1096], ["Si", 0.8333, 0.3333, 0.1096], ["Si", 0.0, 0.6667, 0.1096], ["Si", 0.0, 0.1667, 0.1096], ["C", 0.1667, 0.6667, 0.1234], ["C", 0.3333, 0.0, 0.1234], ["C", 0.1667, 0.1667, 0.1234], ["C", 0.3333, 0.5, 0.1234], ["C", 0.5, 0.8333, 0.1234], ["C", 0.5, 0.3333, 0.1234], ["C", 0.6667, 0.6667, 0.1234], ["C", 0.8333, 0.0, 0.1234], ["C", 0.6667, 0.1667, 0.1234], ["C", 0.8333, 0.5, 0.1234], ["C", 0.0, 0.8333, 0.1234], ["C", 0.0, 0.3333, 0.1234], ["Si", 0.1667, 0.6667, 0.1645], ["Si", 0.3333, 0.0, 0.1645], ["Si", 0.1667, 0.1667, 0.1645], ["Si", 0.3333, 0.5, 0.1645], ["Si", 0.5, 0.8333, 0.1645], ["Si", 0.5, 0.3333, 0.1645], ["Si", 0.6667, 0.6667, 0.1645], ["Si", 0.8333, 0.0, 0.1645], ["Si", 0.6667, 0.1667, 0.1645], ["Si", 0.8333, 0.5, 0.1645], ["Si", 0.0, 0.8333, 0.1645], ["Si", 0.0, 0.3333, 0.1645], ["C", 1.0, 0.5, 0.1781], ["C", 0.1667, 0.8333, 0.1781], ["C", 0.0, 0.0, 0.1781], ["C", 0.1667, 0.3333, 0.1781], ["C", 0.3333, 0.6667, 0.1781], ["C", 0.3333, 0.1667, 0.1781], ["C", 0.5, 0.5, 0.1781], ["C", 0.6667, 0.8333, 0.1781], ["C", 0.5, 1.0, 0.1781], ["C", 0.6667, 0.3333, 0.1781], ["C", 0.8333, 0.6667, 0.1781], ["C", 0.8333, 0.1667, 0.1781], ["Si", 1.0, 0.5, 0.2193], ["Si", 0.1667, 0.8333, 0.2193], ["Si", 0.0, 0.0, 0.2193], ["Si", 0.1667, 0.3333, 0.2193], ["Si", 0.3333, 0.6667, 0.2193], ["Si", 0.3333, 0.1667, 0.2193], ["Si", 0.5, 0.5, 0.2193], ["Si", 0.6667, 0.8333, 0.2193], ["Si", 0.5, 1.0, 0.2193], ["Si", 0.6667, 0.3333, 0.2193], ["Si", 0.8333, 0.6667, 0.2193], ["Si", 0.8333, 0.1667, 0.2193], ["C", 0.1667, 0.6667, 0.233], ["C", 0.3333, 0.0, 0.233], ["C", 0.1667, 0.1667, 0.233], ["C", 0.3333, 0.5, 0.233], ["C", 0.5, 0.8333, 0.233], ["C", 0.5, 0.3333, 0.233], ["C", 0.6667, 0.6667, 0.233], ["C", 0.8333, 0.0, 0.233], ["C", 0.6667, 0.1667, 0.233], ["C", 0.8333, 0.5, 0.233], ["C", 0.0, 0.8333, 0.233], ["C", 0.0, 0.3333, 0.233], ["H", 0.1667, 0.6667, 0.2563], ["H", 0.3333, 0.0, 0.2563], ["H", 0.1667, 0.1667, 0.2563], ["H", 0.3333, 0.5, 0.2563], ["H", 0.5, 0.8333, 0.2563], ["H", 0.5, 0.3333, 0.2563], ["H", 0.6667, 0.6667, 0.2563], ["H", 0.8333, 0.0, 0.2563], ["H", 0.6667, 0.1667, 0.2563], ["H", 0.8333, 0.5, 0.2563], ["H", 0.0, 0.8333, 0.2563], ["H", 0.0, 0.3333, 0.2563], ["In", 0.5752, 0.3456, 0.8803], ["O", 0.8424, 0.6762, 0.632], ["O", 0.4082, 0.664, 0.6844], ["O", 0.1674, 0.8223, 0.6322], ["O", 0.0336, 0.707, 0.91], ["In", 0.6001, 0.4304, 0.6667], ["In", 0.214, 0.2065, 0.8299], ["O", 0.7104, 0.8441, 0.7422], ["O", 0.4698, 0.7997, 0.7881], ["O", 0.6364, 0.6232, 0.8069], ["O", 0.5416, 0.9906, 0.8702], ["O", 0.9501, 0.8092, 0.8543], ["Nb", 0.0292, 0.1643, 0.9288], ["O", 0.9732, 0.5579, 0.8542], ["O", 0.0831, 0.7835, 0.7927], ["O", 0.9042, 0.37, 0.794], ["Nb", 0.0824, 0.4942, 0.7188], ["O", 0.9971, 0.825, 0.6753], ["O", 0.1111, 0.0493, 0.9177], ["O", 0.4696, 0.5202, 0.7438], ["O", 0.0178, 0.625, 0.7366], ["O", 0.1755, 0.3787, 0.8386], ["O", 0.6641, 0.3328, 0.632], ["O", 0.3222, 0.6551, 0.9637], ["O", 0.5648, 0.7859, 0.9142], ["In", 0.1893, 0.0078, 0.657], ["O", 0.8271, 0.5165, 0.6806], ["O", 0.9641, 0.325, 0.9191], ["O", 0.8319, 0.1655, 0.9641], ["O", 0.1435, 0.4121, 0.6873], ["O", 0.8514, 0.9707, 0.6904], ["In", 0.1777, 0.6601, 0.9346], ["Nb", 0.8153, 0.2243, 0.767], ["In", 0.3587, 0.8191, 0.6644], ["O", 0.6876, 0.6766, 0.6803], ["In", 0.571, 0.6914, 0.7718], ["O", 0.6984, 0.5616, 0.8605], ["Nb", 0.3742, 0.7973, 0.877], ["O", 0.4239, 0.2225, 0.9094], ["O", 0.9071, 0.3214, 0.7315], ["In", 0.0045, 0.4082, 0.8342], ["O", 0.4928, 0.9898, 0.6324], ["In", 0.1536, 0.9168, 0.8301], ["O", 0.2159, 0.5363, 0.7442], ["O", 0.3388, 0.1642, 0.9651], ["In", 0.4118, 0.0623, 0.9341], ["O", 0.8191, 0.681, 0.9634], ["O", 0.7371, 0.9494, 0.8383], ["In", 0.6033, 0.7997, 0.7039], ["In", 0.4696, 0.0829, 0.7145], ["In", 0.3549, 0.3331, 0.9368], ["O", 0.5042, 0.9909, 0.9654], ["In", 0.9955, 0.8461, 0.9374], ["O", 0.407, 0.3549, 0.8533], ["Nb", 0.6888, 0.0938, 0.8432], ["O", 0.3614, 0.3139, 0.7919], ["O", 0.1455, 0.2216, 0.7379], ["O", 0.8921, 0.1087, 0.7705], ["O", 0.6635, 0.104, 0.8014], ["In", 0.6781, 0.7404, 0.8472], ["O", 0.3377, 0.1721, 0.6324], ["Nb", 0.3097, 0.4754, 0.6641], ["O", 0.2475, 0.6064, 0.8954], ["Nb", 0.9032, 0.6464, 0.8771], ["O", 0.9878, 0.5022, 0.9623], ["Nb", 0.9852, 0.6388, 0.6613], ["O", 0.8284, 0.1652, 0.6334], ["O", 0.8553, 0.2343, 0.8584], ["O", 0.1659, 0.3108, 0.9636], ["O", 0.6176, 0.2715, 0.8407], ["O", 0.3296, 0.9057, 0.7481], ["Nb", 0.3364, 0.322, 0.7503], ["O", 0.5954, 0.2498, 0.6867], ["O", 0.2492, 0.8135, 0.8529], ["O", 0.1627, 0.8334, 0.9633], ["O", 0.8549, 0.0388, 0.9132], ["O", 0.987, 0.0083, 0.9652], ["O", 0.3691, 0.0066, 0.8061], ["O", 0.653, 0.1629, 0.9198], ["O", 0.4965, 0.5021, 0.6334], ["O", 0.4624, 0.6899, 0.858], ["Nb", 0.1197, 0.8045, 0.754], ["O", 0.0022, 0.9917, 0.6326], ["In", 0.5599, 0.4084, 0.8188], ["O", 0.1881, 0.3479, 0.6326], ["O", 0.508, 0.509, 0.9643], ["Nb", 0.4753, 0.9713, 0.7811], ["O", 0.6657, 0.8239, 0.9653], ["O", 0.3264, 0.6517, 0.6327], ["O", 0.4143, 0.2175, 0.7377], ["O", 0.5622, 0.9646, 0.6894], ["O", 0.1959, 0.3111, 0.9065], ["In", 0.9392, 0.0245, 0.7337], ["In", 0.6657, 0.9863, 0.9363], ["O", 0.0458, 0.9133, 0.7408], ["Nb", 0.6313, 0.6735, 0.9313], ["O", 0.3007, 0.959, 0.6861], ["In", 0.3195, 0.4731, 0.8754], ["O", 0.6803, 0.3355, 0.9647], ["O", 0.6944, 0.8418, 0.6325], ["O", 0.7783, 0.4504, 0.9042], ["O", 0.7969, 0.7352, 0.9089], ["O", 0.5025, 0.5121, 0.9085], ["O", 0.6131, 0.1126, 0.7504], ["In", 0.6654, 0.1535, 0.658], ["O", 0.3439, 0.8676, 0.9138], ["Nb", 0.8131, 0.3407, 0.9324], ["Nb", 0.83, 0.8385, 0.6608], ["O", 0.9946, 0.5154, 0.6316], ["O", 0.3937, 0.387, 0.6835], ["O", 0.136, 0.6525, 0.685]]}, "definitions": "The barrier for holes is the channel's valence edge less the insulator's, and that for electrons is the insulator's conduction edge less the channel's. By our own rule, the glass's valence edge passes over one filled level for every 20 anions, which in oxides usually puts it 0.2 to 0.7 eV under the highest, and with nitrogen can put it further. Its conduction edge passes over up to as many empty levels that are spread over fewer than ten atoms.", "run_times": ["r²SCAN and HSE06 on the channel's crystal (8 atoms): 8 s on 16 vCPUs (Intel Xeon).", "melt, quench and vibrations of the glass with PET-MAD, 6 runs (110 atoms): 2,254 to 3,776 s each on 4 vCPUs (AMD EPYC).", "r²SCAN relaxation of the glass in the DFT code, 6 runs (110 atoms): 242 to 1,041 s each on 16 vCPUs (Intel Xeon).", "levels of the glass in the DFT code, once with HSE06 and twice with dielectric-dependent PBE0, 6 runs (110 atoms): 307 to 687 s each on 16 vCPUs (AMD EPYC, Intel Xeon).", "melt and quench of the insulator on the channel with PET-MAD, 10 runs (279 atoms): 1,033 to 1,771 s each on 16 vCPUs (AMD EPYC, Intel Xeon).", "r²SCAN relaxation of the stack in the DFT code, 10 runs (375 atoms): 242 to 481 s each on 16 vCPUs (Intel Xeon)."]}